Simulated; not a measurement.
{"formula": "BaHgS2", "space_group": "Pmc2_1", "property": "relaxed structure and ground state", "method": {"name": "BEEF-vdW", "program": "VASP 6.6.1", "in_general": "The crystal is relaxed with density functional theory in VASP, a plane-wave PAW code, using BEEF-vdW, a nonlocal van der Waals functional that was trained on molecules, solids and surfaces, with spin. DFT starts from a learned potential's guess (PET-MAD or PET-OMat) where that lies near the starting structure, and from the starting structure too where the guess goes far. A few collinear magnetic orders are tried wherever a moment survives, and the relaxation keeps the starting symmetry unless such an order lowers it. All this is at 0 K, for perfectly ordered crystals, without zero-point energy, spin–orbit coupling or a Hubbard U. VASP gives the energies, forces and stresses, and our own optimiser moves the atoms and the cell, with the stress corrected for the finite cutoff."}, "structure": {"cell": {"a": 4.293, "b": 14.702, "c": 7.487}, "sites": [["Ba", "2a", 0, 0.1011, 0], ["Ba", "2a", 0, 0.3894, 0.3306], ["Hg", "2b", 0.5, 0.1424, 0.5005], ["Hg", "2b", 0.5, 0.3542, 0.846], ["S", "2a", 0, 0.2225, 0.6159], ["S", "2b", 0.5, 0.0159, 0.2754], ["S", "2b", 0.5, 0.2629, 0.1094], ["S", "2b", 0.5, 0.469, 0.6204]], "relaxed_in": "BEEF-vdW", "starting_structure": "a measured one from the Crystallography Open Database", "before_relaxation": {"space_group": "Pmc2_1", "cell": {"a": 4.217, "b": 14.409, "c": 7.335}, "sites": [["Ba", "2a", 0, 0.102, 0], ["Ba", "2a", 0, 0.391, 0.3233], ["Hg", "2b", 0.5, 0.1409, 0.5019], ["Hg", "2b", 0.5, 0.351, 0.8359], ["S", "2a", 0, 0.222, 0.6129], ["S", "2b", 0.5, 0.0164, 0.2757], ["S", "2b", 0.5, 0.2628, 0.1047], ["S", "2b", 0.5, 0.4682, 0.6138]]}}, "values": {"volume_Å3_per_atom": 29.53, "density_g_per_cm3": 5.65, "formation_energy_eV_per_atom": -1.185, "band_gap_eV": 1.24, "least_direct_gap_eV": 1.29, "magnetic_order": "none"}, "measured": ["Measured at an unlisted temperature: a = 4.217 Å, b = 14.409 Å and c = 7.335 Å (Wu et al., Inorganic Chemistry, 2015; COD 4342638). The relaxed volume is 6.0% larger. In the measured cell, the relaxed fractional coordinates put every atom within 0.07 Å of its measured place."], "notes_on_the_results": {"notes": ["Relaxed BaHgS₂: space group Pmc2_1, 16 atoms in the primitive cell, 29.53 Å³ per atom, 5.65 g/cm³", "Neighbours: Ba1 has 7 S at 3.22 to 3.38 Å. Ba2 has 7 S at 3.25 to 3.38 Å. Hg1 has 4 S (1 at 2.51, 2 at 2.60 and 1 at 3.11 Å) [HgS₄, with angles of 84, 97, 111 and 124°; 1 more S at 3.42 Å]. Hg2 has 2 S at 2.39 Å (169° apart) [3 more S at 3.31 to 3.36 Å]. S1 has 2 Hg at 2.60 Å (111° apart) and 2 Ba at 3.25 and 3.38 Å. S2 has 2 Hg at 2.51 and 3.11 Å and 4 Ba (2 at 3.22 and 2 at 3.23 Å). S3 and S4 have 1 Hg at 2.39 Å and 4 Ba at 3.27 to 3.38 Å.", "Formation energy: −1.185 eV per atom, from bcc Ba (space group Im-3m), fcc Hg (space group Fm-3m, not its usual form; BEEF-vdW hardly binds mercury, so this is a much expanded insulator, and not the metal) and orthorhombic S₈ (space group Fddd).", "Magnetism: no moments survive from a start with parallel spins.", "Band gap (BEEF-vdW): 1.24 eV, indirect, from a point near k = (0.05, 0, 0) to the zone-boundary point k = (0, 0.5, 0). At their nearest, the two edges' k-points lie 0.23 Å⁻¹ apart. The least direct gap is 1.29 eV, at the zone-boundary point k = (0, 0.5, 0). Here k is in the reciprocal axes of the conventional cell."]}, "run_times": {"this_calculation": ["VASP, BEEF-vdW single point, 2 runs (16 atoms): 87 s (12 k-points, spin-polarised, light settings) and 2.8 min (40 k-points) on 32 vCPUs (AMD EPYC).", "The learned potential PET-OMat, finite-difference Hessian to precondition DFT's relaxation (16 atoms): 8 s on 4 vCPUs (AMD EPYC).", "VASP, BEEF-vdW relaxation (16 atoms, 12 k-points, 3 steps): 3.1 min on 32 vCPUs (AMD EPYC).", "VASP, BEEF-vdW single point with band energies (16 atoms, 24 k-points, bands at 59 k-points): 5.6 min on 32 vCPUs (AMD EPYC).", "Together these used 7.0 vCPU-hours."]}}